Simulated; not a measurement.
{"formula": "Pa3As4", "space_group": "I-43d", "property": "relaxed structure and formation energy", "method": {"name": "r²SCAN", "program": "dft", "known_error": "On compounds of Pa to Cm in our tests, with or without rVV10, it missed over 50 measured formation enthalpies by 0.07 to 0.08 eV per atom and 147 volumes by 2.2% on average."}, "notes": ["A learned potential took the relaxation's first steps, and DFT finished it. No distortion of lower symmetry was looked for, except any that an order of spins or orbitals brings, so the crystal may be unstable against one.", "The values with spin–orbit coupling rest on a further run, with no atom moved and the spins started along c. All the others leave it out. With Pa to Cm we haven't tested the coupling's effect on the formation energy against measurement, and it can differ much between functionals and between programs.", "The hull is built from a list of measured and predicted phases of these elements, in the same method. Most of those were relaxed by a learned potential and then loosely by DFT, which in a few left the potential's cell as it was.", "In our tests the cohesive energies of Th to Cm missed by up to 1 eV per atom.", "The states at the Fermi level are averaged over about 0.1 eV.", "Our list of phases has no other structure of this formula, so none was compared.", "Few compounds of Pa have been made, so a missing competing phase is likelier than usual.", "A partly filled 5f shell has several states in r²SCAN, and a calculation can end in one that is up to 0.1 eV per atom above the lowest, with another gap and another ranking of the magnetic orders. In our tests, r²SCAN's volumes for metals with moments on uranium, plutonium or americium ran from 6% too small to 15% too large.", "Protactinium has no stable isotope, so this crystal is radioactive.", "DFT can miss strong correlation in the 5f bands of protactinium, so the real states at the Fermi level may be quite different.", "r²SCAN can give a metal moments that are too large, or that the real one lacks, and can choose the wrong order."], "caution": "Some of these results are doubtful; see the notes after them.", "values": {"formation_energy_eV_per_atom": -1.183, "energy_above_hull_meV_per_atom": 0, "cohesive_energy_eV_per_atom": 5.56, "band_gap_eV": 0.0, "states_at_fermi_level_per_eV_per_atom": 1.31, "unenhanced_sommerfeld_coefficient_mJ_per_K2_per_mol_of_atoms": 3.09, "density_g_per_cm3": 10.37, "volume_Å3_per_atom": 22.72, "magnetic_order": "ferromagnetic", "kind_of_order_is_decided_in_this_method": true, "net_moment_μB_per_formula_unit": 2.87, "formation_energy_with_spin_orbit_eV_per_atom": -1.207, "band_gap_with_spin_orbit_eV": 0.0, "states_at_fermi_level_with_spin_orbit_per_eV_per_atom": 1.59, "dimensions_of_bonding": 3, "is_polar": false, "nearest_neighbours_Å": {"Pa–As": 2.93}, "neighbours": {"Pa": "8 As (4 at 2.93 and 4 at 3.03 Å)", "As": "6 Pa (3 at 2.93 and 3 at 3.03 Å)"}, "lowest_mixture_of_other_formulas": [{"formula": "PaAs", "space_group": "Fm-3m", "share_of_atoms": 0.571, "formation_energy_eV_per_atom": -1.205, "structure_is_from": "the Materials Project"}, {"formula": "PaAs2", "space_group": "P4/nmm", "share_of_atoms": 0.429, "formation_energy_eV_per_atom": -1.062, "structure_is_from": "the Materials Project"}], "energy_above_that_mixture_meV_per_atom": -39}, "structure": {"cell": {"a": 8.6}, "sites": [["Pa", "12a", 0.375, 0, 0.25], ["As", "16c", 0.0782, 0.0782, 0.0782]], "relaxed_in": "r²SCAN", "before_relaxation": {"source": "a calculated one from the Materials Project", "space_group": "I-43d", "cell": {"a": 8.598}, "sites": [["Pa", "12a", 0.375, 0, 0.25], ["As", "16c", 0.0782, 0.0782, 0.0782]]}}, "notes_on_the_results": {"notes": ["Through its 8 As, Pa shares faces with 8 Pa, edges with 4 Pa, and corners with 8 Pa.", "The formation energy is relative to tetragonal Pa and black As (not its usual form).", "The relaxed crystal is itself among the listed phases, one from the Materials Project, and the Materials Project or the COD lists a sample in its space group.", "The moments on protactinium are the spins alone, without the orbital moment, which opposes the spin and is usually as large or larger. The real moments on protactinium, and their order, may be quite different, and in many such metals they vanish.", "Spin–orbit coupling's change in the states at the Fermi level is so large that it may come from a sharp peak in the density of states, and is then unreliable."]}, "run_times": {"relaxation_and_ground_state": ["r²SCAN single point, 7 runs (14 atoms): from 25 s (5×5×5 k-mesh, light settings) to 3.8 min (256 k-points, spin-polarised) on 4 vCPUs (AMD EPYC), summing to 12 min.", "r²SCAN single point, 6 runs (spin-polarised): from 59 s (14 atoms, 7×7×7 k-mesh) to 17 min (28 atoms, 128 k-points) on 16 vCPUs (AMD EPYC), summing to 33 min.", "r²SCAN relaxation, 2 runs (spin-polarised, 6 steps): 1.9 min (14 atoms, 5×5×5 k-mesh) and 28 min (28 atoms, 75 k-points) on 16 vCPUs (AMD EPYC).", "r²SCAN single point with band energies, 3 runs (14 atoms, 256 k-points, spin-polarised): from 72 s (bands at 12 k-points) to 1.7 min (bands at 47 k-points) on 16 vCPUs (AMD EPYC), summing to 4.2 min.", "r²SCAN single point with density of states (14 atoms, 4×4×4 k-mesh, 8×8×8 k-mesh for the density of states, spin-polarised): 38 s on 16 vCPUs (AMD EPYC).", "r²SCAN+SOC single point with density of states (14 atoms, 4×4×4 k-mesh, 8×8×8 k-mesh for the density of states): 8.3 min on 16 vCPUs (AMD EPYC).", "Together these used 21 vCPU-hours."]}}